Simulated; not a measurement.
{"formula": "CaMg4In2", "space_group": "P4_2/mnm", "property": "electric field gradients and quadrupole couplings", "method": {"name": "r²SCAN", "program": "dft", "known_error": "In our tests on 74 crystals, 83 quadrupole couplings of various elements lay typically 10% from the measured ones, and within 25% four times in five, though small ones can be far off."}, "notes": ["The gradients are for atoms at rest. Vzz is the tensor's principal value of largest size. A coupling is the size of eQVzz/h, for the isotope's tabulated quadrupole moment Q (Stone, IAEA, INDC(NDS)-0833, 2021).", "Spin–orbit coupling is left out, which can move the gradients at and beside In. In our tests it moved some heavy elements' by next to nothing, and Bi's in Bi₂Se₃ by over half."], "caution": "Some of these results are doubtful; see the notes after them.", "structure": {"cell": {"a": 8.598, "c": 4.764}, "sites": [["Ca", "2a", 0, 0, 0], ["Mg", "8i", 0.1508, 0.5995, 0], ["In", "4f", 0.2858, 0.2858, 0]], "relaxed_in": "r²SCAN", "starting_structure": "a calculated one from the Alexandria database"}, "values": {"sites": {"Ca": {"Vzz_1e21_V_per_m2": -0.56, "asymmetry": 0.67, "isotope": "43Ca", "quadrupole_coupling_size_MHz": 0.556, "highest_NQR_line_MHz": 0.113}, "Mg": {"Vzz_1e21_V_per_m2": 1.01, "asymmetry": 0.01, "isotope": "25Mg", "quadrupole_coupling_size_MHz": 4.88, "highest_NQR_line_MHz": 1.46}, "In": {"Vzz_1e21_V_per_m2": -7.07, "asymmetry": 0.91, "Vzz_axis": "along c", "isotope": "115In", "quadrupole_coupling_size_MHz": 132, "highest_NQR_line_MHz": 20.4}}}, "ground_state": {"method": "r²SCAN", "program": "dft", "energy_above_hull_meV_per_atom": 22, "magnetic_order": "none"}, "notes_on_the_results": {"notes": ["By Löwdin's projections, In's p orbital along the axis of Vzz holds 1.27 electrons, and the two across it 1.20 each on average. These counts move charge from anions to cations, so they compare only between sites with like neighbours, and to about 0.03 electron. In our tests an imbalance of under 0.2 electron followed the gradient poorly.", "At Ca and Mg, a coarser mesh of k-points may change the gradient by up to a quarter, or by 0.04 × 10²¹ V/m² where it is small.", "Where the asymmetry is near 1, Vzz's sign and axis say little."]}, "run_times": {"this_property": ["r²SCAN single point with electric field gradients (14 atoms, 576 k-points): 14 s on 16 vCPUs (AMD EPYC).", "r²SCAN single point with electric field gradients (14 atoms, 252 k-points): 22 s on 4 vCPUs (AMD EPYC).", "r²SCAN single point (14 atoms, 252 k-points): 36 s on 4 vCPUs (AMD EPYC).", "Together these used 7.6 vCPU-minutes."]}}